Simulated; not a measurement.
{"formula": "La2MgPd", "space_group": "P4/mmm", "property": "relaxed structure and formation energy", "method": {"name": "r²SCAN", "program": "dft", "known_error": "On alloys and other crystals with few anions or none in our tests, it missed measured formation enthalpies by 0.05 eV per atom and volumes by 1.5% on average. Its competing phases and elements may have used any of our builds. Put on one zero, their energies agreed within 0.13 meV per atom in nine of ten, but about one magnetic run in fifty ended in another state."}, "notes": ["A learned potential took the relaxation's first steps, and DFT finished it. No distortion of lower symmetry was looked for, except any that an order of spins or orbitals brings, so the crystal may be unstable against one.", "The hull is built from a list of measured and predicted phases of these elements, in the same method. Most of those were relaxed by a learned potential and then loosely by DFT, which in a few left the potential's cell as it was.", "In our tests the cohesive energies of 22 transition metals missed by 0.4 eV per atom on average, and a compound carries its elements' errors in proportion.", "The states at the Fermi level are averaged over about 0.1 eV.", "The formation energy is relative to double hcp La, hcp Mg and fcc Pd (ferromagnetic in r²SCAN, unlike the real metal; the moments lower that metal by about 10 meV per Pd atom).", "Our list of phases has no other structure of this formula, so none was compared."], "values": {"formation_energy_eV_per_atom": -0.429, "energy_above_hull_meV_per_atom": 74, "cohesive_energy_eV_per_atom": 3.85, "band_gap_eV": 0.0, "states_at_fermi_level_per_eV_per_atom": 0.81, "unenhanced_sommerfeld_coefficient_mJ_per_K2_per_mol_of_atoms": 1.92, "density_g_per_cm3": 6.02, "volume_Å3_per_atom": 28.17, "magnetic_order": "none", "dimensions_of_bonding": 3, "is_polar": false, "nearest_neighbours_Å": {"La–Pd": 3.17, "La–Mg": 3.49}, "neighbours": {"La": "4 Pd at 3.17 Å, 5 La (1 at 3.39 and 4 at 3.79 Å) and 4 Mg at 3.49 Å", "Mg": "8 La at 3.49 Å", "Pd": "8 La at 3.17 Å [cube]"}, "shortest_distances_of_other_pairs_Å": {"Mg–Mg": 3.79, "Pd–Pd": 3.79, "Mg–Pd": 3.93}, "lowest_mixture_of_other_formulas": [{"formula": "LaMgPd", "space_group": "P-62m", "share_of_atoms": 0.5, "formation_energy_eV_per_atom": -0.659, "structure_is_from": "the Materials Project"}, {"formula": "La4MgPd", "space_group": "F-43m", "share_of_atoms": 0.5, "formation_energy_eV_per_atom": -0.346, "structure_is_by_analogy": true}], "energy_above_that_mixture_meV_per_atom": 74}, "structure": {"cell": {"a": 3.785, "c": 7.863}, "sites": [["La", "2g", 0, 0, 0.2845], ["Mg", "1c", 0.5, 0.5, 0], ["Pd", "1d", 0.5, 0.5, 0.5]], "relaxed_in": "r²SCAN", "before_relaxation": {"source": "a calculated one from the Alexandria database", "space_group": "P4/mmm", "cell": {"a": 3.809, "c": 7.698}, "sites": [["La", "2g", 0, 0, 0.2796], ["Mg", "1c", 0.5, 0.5, 0], ["Pd", "1d", 0.5, 0.5, 0.5]]}}, "notes_on_the_results": {"notes": ["No lower state came from starting with parallel or opposed spins."]}, "run_times": {"relaxation_and_ground_state": ["The learned potential PET-MAD, first guess at the structure, which DFT may not use (4 atoms): 13 s on 4 vCPUs (AMD EPYC).", "r²SCAN single point, 17 runs: from 7 s (4 atoms, 294 k-points, light settings) to 42 s (8 atoms, 150 k-points, spin-polarised, light settings) on 4 vCPUs (Intel Xeon), summing to 5.1 min.", "r²SCAN relaxation (4 atoms, 384 k-points, 7 steps): 17 s on 4 vCPUs (Intel Xeon).", "r²SCAN relaxation (4 atoms, 1,960 k-points, 5 steps): 14 s on 16 vCPUs (Intel Xeon).", "r²SCAN single point with band energies (4 atoms, 384 k-points, bands at 175 k-points): 19 s on 4 vCPUs (Intel Xeon).", "Together these used 27 vCPU-minutes."]}}